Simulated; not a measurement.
{"formula": "C18H13Br2Cl", "space_group": "C2", "property": "Bader charges", "method": {"name": "r²SCAN+rVV10, with Bader's analysis of the density", "program": "our DFT code", "known_error": "In our tests on over 100 crystals, our DFT code's and VASP's mean charges of an element differed by 0.01 e in the median, and by about 0.3 e at most, in perchlorates, where our DFT code's match a calculation with all the electrons."}, "notes": ["Sites are numbered by element in the order of the structure's list, and are given only where an element's atoms differ by 0.05 e or more.", "A Bader charge is not an oxidation state: in a salt it's usually smaller, and in an alloy it also counts how the atoms share the space.", "Our own script averages the atoms' charges, and gives any maximum of the density on a bond between two like atoms of a non-metal or metalloid to those atoms.", "The remaining notes are on the crystal's structure and ground state.", "In a crystal of molecules, the gap in r²SCAN+rVV10 was typically 35 to 45% narrower than by G₀W₀ in our tests."], "values": {"mean_charges_e": {"C": -0.02, "H": 0.07, "Br": -0.18, "Cl": -0.25}, "charges_of_unlike_sites_e": {"C1": -0.03, "C2": -0.03, "C3": -0.04, "C4": -0.03, "C5": -0.05, "C6": 0.01, "C7": -0.02, "C8": 0.04, "C9": 0.0, "C10": -0.01, "C11": 0.03, "C12": -0.04, "C13": -0.02, "C14": 0.02, "C15": -0.03, "C16": -0.03, "C17": -0.05, "C18": -0.03}, "mean_basin_volumes_Å3": {"C": 10.5, "H": 6.7, "Br": 36.8, "Cl": 32.0}}, "structure": {"cell": {"a": 24.891, "b": 6.647, "c": 10.214, "beta": 111.73}, "sites": [["C", "4c", 0.0276, 0, 0.22], ["C", "4c", 0.0426, 0.9341, 0.3599], ["C", "4c", 0.049, 0.179, 0.1926], ["C", "4c", 0.0777, 0.3756, 0.7495], ["C", "4c", 0.0794, 0.046, 0.4695], ["C", "4c", 0.0856, 0.3002, 0.3031], ["C", "4c", 0.1022, 0.2312, 0.4455], ["C", "4c", 0.1086, 0.4862, 0.2804], ["C", "4c", 0.1329, 0.2632, 0.7912], ["C", "4c", 0.1422, 0.3446, 0.5581], ["C", "4c", 0.1451, 0.5973, 0.3895], ["C", "4c", 0.1543, 0.1642, 0.921], ["C", "4c", 0.1646, 0.2567, 0.7023], ["C", "4c", 0.1624, 0.5265, 0.5295], ["C", "4c", 0.2066, 0.0613, 0.9635], ["C", "4c", 0.2026, 0.6529, 0.6428], ["C", "4c", 0.2178, 0.1578, 0.748], ["C", "4c", 0.2389, 0.061, 0.878], ["H", "4c", -0.0006, 0.9085, 0.1342], ["H", "4c", 0.0256, 0.7931, 0.3811], ["H", "4c", 0.0384, 0.2306, 0.0855], ["H", "4c", 0.0524, 0.3374, 0.8127], ["H", "4c", 0.0515, 0.3667, 0.6377], ["H", "4c", 0.0915, 0.9912, 0.5765], ["H", "4c", 0.1298, 0.1684, 0.9894], ["H", "4c", 0.1619, 0.7393, 0.369], ["H", "4c", 0.1948, 0.8126, 0.6216], ["H", "4c", 0.2036, 0.6169, 0.7472], ["H", "4c", 0.2217, 0.9812, 0.063], ["H", "4c", 0.2198, 0.4836, 0.089], ["H", "4c", 0.2422, 0.1543, 0.6793], ["Br", "4c", 0.0934, 0.6703, 0.7838], ["Br", "4c", 0.2162, 0.1175, 0.3441], ["Cl", "4c", 0.0922, 0.5741, 0.1099]], "relaxed_in": "r²SCAN+rVV10", "starting_structure": "a measured one from the Crystallography Open Database"}, "ground_state": {"method": "r²SCAN+rVV10", "program": "our DFT code", "energy_above_hull_meV_per_atom": 148, "magnetic_order": "none"}, "notes_on_the_results": {"notes": ["The basins leave out 3% of the cell, where the density is under 0.001 electrons per bohr³.", "The remaining notes are on the crystal's structure and ground state.", "Its volume ends 6% smaller than in the measured structure from which it began. The calculation leaves out thermal and zero-point expansion."]}, "run_times": {"this_property": ["Our DFT code, r²SCAN+rVV10 single point with Bader charges (68 atoms, 48 k-points): 44 s on 16 vCPUs (AMD EPYC)."]}}